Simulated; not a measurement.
{"formula": "KLi2PbF8", "space_group": "P-1", "property": "refractive index and optical absorption", "method": {"name": "r²SCAN by independent particles, moved to HSE06's gap, without excitons, local fields, phonons or spin–orbit coupling", "program": "dft", "known_error": "We have no test on magnets, and in our tests on 54 other crystals with direct gaps over 1.2 eV, it missed the refractive index measured below the gap by 3% on average."}, "notes": ["In a magnet one shift for all transitions is crude, and those within an ion's own shell, which colour many such crystals, are missing. If p, d or f levels of Pb form a band edge, spin–orbit coupling mixes them, which can brighten a weak or forbidden transition, though not one that parity forbids, and can shrink the spread between polarisations.", "The onsets share the error of HSE06's gap. We have no test on such magnets, and in our tests on 44 magnetic insulators of 3d metals HSE06 missed the measured gap by 0.7 eV on average.", "Coordinates of k are in the reciprocal axes of the conventional cell.", "The remaining notes are on the crystal's structure and ground state.", "Where the moments lie on non-metals, the gap in r²SCAN can be far narrower than a hybrid functional's.", "r²SCAN can choose the wrong magnetic order, or give one to a crystal that really has none."], "caution": "The crystal's structure or ground state is in some doubt; see the notes after the results.", "values": {"refractive_index_at_long_wavelengths": 1.47, "electronic_permittivity": 2.17, "refractive_index_at_589_nm": 1.49, "refractive_index_at_589_nm_by_polarisation": {"at 25° from b": 1.43, "at 33° from c": 1.45, "at 36° from a": 1.58}, "birefringence_at_long_wavelengths": 0.13, "birefringence_at_589_nm": 0.15, "abbe_number": 36, "onset_of_direct_absorption_at_1_per_μm_eV": 4.35, "onset_above_band_gap_eV": 0.1, "onset_of_direct_absorption_at_10_per_μm_eV": 5.34, "direct_absorption_at_589_nm_per_μm": 0, "efficiency_of_an_ideal_solar_cell_0.5_μm_thick_by_direct_absorption_percent": 0.0}, "structure": {"cell": {"a": 4.751, "b": 4.731, "c": 7.652, "alpha": 92.48, "beta": 91.02, "gamma": 92.49}, "sites": [["K", "1a", 0, 0, 0], ["Li", "2i", 0.476, 0.5088, 0.2979], ["Pb", "1b", 0, 0, 0.5], ["F", "2i", 0.2357, 0.1703, 0.3028], ["F", "2i", 0.2276, 0.2026, 0.7065], ["F", "2i", 0.2795, 0.6715, 0.5026], ["F", "2i", 0.3325, 0.5604, 0.0606]], "relaxed_in": "r²SCAN", "starting_structure": "a calculated one from the Alexandria database"}, "ground_state": {"method": "r²SCAN", "program": "dft", "energy_above_hull_meV_per_atom": 52, "magnetic_order": "ferromagnetic", "kind_of_order_is_decided_in_this_method": false}, "notes_on_the_results": {"notes": ["Every transition is moved up by 1.94 eV, which makes the least direct gap 4.30 eV, as in HSE06. The band gap in HSE06 is 4.25 eV, and without phonons nothing is absorbed between the two.", "The transition across r²SCAN's least direct gap, at the zone-boundary point k = (0.5, 0, 0), is weak: its Kane energy 2|p|²/m is 0.02 eV, as a mean over polarisations. No transition at that point up to 3.0 eV higher has a mean Kane energy of 1 eV.", "Some polarisation reaches 1 per μm at 4.30 eV, and each has done so by 5.61 eV. But they don't all reach it at once until 6.02 eV.", "Up to 11 eV, the mean ε₂, smoothed by 0.1 eV, has peaks of 2.3 at 5.6 eV, 1.3 at 7.0 eV and 2.0 at 9.6 eV.", "The remaining notes are on the crystal's structure and ground state.", "The magnetic order is undecided, since the lowest states are too close to rank with confidence.", "The gap depends on the order: in r²SCAN and on the same k-points, another state, with opposed spins and no net moment, has a gap that is 0.05 eV wider."]}, "run_times": {"this_property": ["HSE06 single point with band energies (12 atoms, 50 k-points, bands at 8 k-points, spin-polarised): 48 s on 16 vCPUs (Intel Xeon).", "r²SCAN single point with independent-particle optics (12 atoms, 224 k-points, 112-point k-mesh for the optics, 80 bands, k·p interpolation between the k-points, spin-polarised): 72 s on 16 vCPUs (Intel Xeon).", "r²SCAN single point with independent-particle optics (12 atoms, 224 k-points, 1 k-point for the optics, 18 empty bands, spin-polarised): 44 s on 16 vCPUs (Intel Xeon).", "Together these used 44 vCPU-minutes."]}}